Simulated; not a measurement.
{"formula": "Ti3RuSe6", "space_group": "R-3", "property": "magnetic moments under pressure", "method": {"name": "r²SCAN, from cells of slightly less and more volume with the shape and atoms relaxed, at 0 K", "program": "dft", "known_error": "In our tests of r²SCAN on three strongly magnetic metals, the net moment's fall with pressure was within 12% of the measured one in two of them, but three times too small in YFe₂, and in 29 crystals whose d ln m/d ln V was 1 or more, another meta-GGA found no magnetic order in half, and typically differed by a factor of two in the rest."}, "caution": "The crystal's structure or ground state is in some doubt; see the notes after the results.", "structure": {"cell": {"a": 6.182, "c": 17.818}, "sites": [["Ti", "3a", 0, 0, 0], ["Ti", "6c", 0, 0, 0.3328], ["Ru", "3b", 0, 0, 0.5], ["Se", "18f", 0.001, 0.3349, 0.5804]], "relaxed_in": "r²SCAN", "starting_structure": "a calculated one from the Alexandria database"}, "values": {"log_moment_slope_with_log_volume": null, "hydrostatic_bulk_modulus_GPa": 68.7}, "ground_state": {"method": "r²SCAN", "program": "dft", "energy_above_hull_meV_per_atom": 34, "magnetic_order": "ferromagnetic", "kind_of_order_is_decided_in_this_method": false}, "notes_on_the_results": {"notes": ["With 2% less and more volume (steps of 0.02 in ln V), and the shape and atoms relaxed, in the same magnetic order, the pressure changes by +1.44 and −1.31 GPa, which is a bulk modulus of 68.7 GPa. Each 1% of volume changes a by 0.39% and c by 0.23%.", "The moments are lost when squeezed, so no slope is given. From the squeezed cell to the stretched one, the integral of the spin density's size is 0.000, 0.105 and 0.161 μB per atom.", "The remaining notes are on the crystal's structure and ground state.", "The magnetic order is undecided, since the lowest states are too close to rank with confidence. DFT often gives a metal weak moments that the real one lacks, so this one's may not be real."]}, "run_times": {"this_property": ["r²SCAN relaxation in a fixed cell, 6 runs (10 atoms, 448 k-points, spin-polarised): from 18 s (1 step) to 2.8 min (3 steps) on 16 vCPUs, summing to 7.1 min."]}}